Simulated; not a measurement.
{"formula": "C3H4N6O4", "space_group": "Pna2_1", "property": "refractive index and optical absorption", "method": {"name": "r²SCAN+rVV10 by independent particles, moved to HSE06's gap, without excitons, local fields, phonons or spin–orbit coupling", "program": "dft", "known_error": "In our tests on three crystals of molecules or rare-gas atoms the refractive index was 6 to 9% too high, partly because their relaxed cells are denser than the measured ones."}, "notes": ["Local fields, which are strong in a molecule or a molecular ion, would lower the index most along its bonds, and can halve the birefringence, though they hardly changed a carbonate's.", "The onsets rest on HSE06's gap, which is too narrow in such crystals, and leave out excitons, which lower a real edge and so take back much of that error, or reverse it. In our two tests, that gap lay 0.3 and 0.4 eV above the measured edge of absorption.", "Coordinates of k are in the reciprocal axes of the conventional cell."], "caution": "The crystal's structure or ground state is in some doubt; see the notes after the results.", "values": {"refractive_index_at_long_wavelengths": 2.03, "electronic_permittivity": 4.14, "refractive_index_at_589_nm": 2.37, "refractive_index_at_589_nm_by_polarisation": {"along a": 2.37, "along b": 2.11, "along c": 2.61}, "birefringence_at_long_wavelengths": 0.196, "birefringence_at_589_nm": 0.499, "abbe_number": null, "onset_of_direct_absorption_at_1_per_μm_eV": 2.55, "onset_above_band_gap_eV": 0.19, "onset_of_direct_absorption_at_10_per_μm_eV": 2.58, "direct_absorption_at_589_nm_per_μm": 0, "efficiency_of_an_ideal_solar_cell_0.5_μm_thick_by_direct_absorption_percent": 9.1}, "structure": {"cell": {"a": 12.544, "b": 9.751, "c": 5.098}, "sites": [["C", "4a", 0.1351, 0.1112, 0], ["C", "4a", 0.1438, 0.2727, 0.302], ["C", "4a", 0.2264, 0.1741, 0.3227], ["H", "4a", 0.0105, 0.327, 0.8102], ["H", "4a", 0.0662, 0.7625, 0.5039], ["H", "4a", 0.0593, 0.4407, 0.3716], ["H", "4a", 0.1761, 0.4272, 0.5524], ["O", "4a", 0.0238, 0.0853, 0.6545], ["O", "4a", 0.125, 0.5819, 0.0075], ["O", "4a", 0.1467, 0.9309, 0.7203], ["O", "4a", 0.2007, 0.7597, 0.191], ["N", "4a", -0.0026, 0.3027, 0.0022], ["N", "4a", 0.0864, 0.2301, 0.0902], ["N", "4a", 0.0997, 0.0375, 0.7787], ["N", "4a", 0.1174, 0.38, 0.4468], ["N", "4a", 0.1947, 0.6712, 0.0165], ["N", "4a", 0.2188, 0.077, 0.1368]], "relaxed_in": "r²SCAN+rVV10", "starting_structure": "a measured one from the Crystallography Open Database"}, "ground_state": {"method": "r²SCAN+rVV10", "program": "dft", "energy_above_hull_meV_per_atom": 553, "magnetic_order": "none"}, "notes_on_the_results": {"notes": ["Every transition is moved up by 0.72 eV, which makes the least direct gap 2.55 eV, as in HSE06. The band gap in HSE06 is 2.37 eV, and without phonons nothing is absorbed between the two.", "The transition across r²SCAN+rVV10's least direct gap, at a point near k = (0.47, 0.5, 0.2), is weak: its Kane energy 2|p|²/m is 0.31 eV, as a mean over polarisations (0.94 along a, 0.00 along b and 0.00 along c). The first transition at that point whose mean Kane energy is 1 eV or more lies 0.23 eV higher. But absorption is strong just above that gap, so the transition across the least direct gap doesn't describe the edge.", "The polarisations' onsets lie close together: their spread, from where one reaches 1 per μm to where all do, is 0.05 eV.", "Up to 10 eV, the mean ε₂, smoothed by 0.1 eV, has 7 peaks, of which the lowest in energy and the most prominent are 11 at 2.8 eV, 2.7 at 5.0 eV, 2.2 at 6.1 eV and 2.0 at 7.6 eV.", "The mean index rises by 1.0974 from 656 to 486 nm, for an Abbe number of 1.3, which doesn't count, since the crystal absorbs at or near those wavelengths.", "Sunlight (AM1.5G) offers 8.0 mA/cm² above the band gap of 2.37 eV, of which a film 500 nm thick on a mirror, with no reflection at its front, absorbs 4.8 by direct transitions. With only the radiative loss of a perfect absorber with that gap, a film's efficiency would be 9.1%.", "The remaining notes are on the crystal's structure and ground state.", "In our tests on crystals of molecules, so narrow a gap in r²SCAN+rVV10 was typically 25 to 40% narrower than HSE06's, which may itself be too narrow."]}, "run_times": {"this_property": ["HSE06 single point with band energies (68 atoms, 20 k-points, bands at 8 k-points): 2.0 min on 32 vCPUs (Intel Xeon).", "r²SCAN+rVV10 single point with independent-particle optics (68 atoms, 36 k-points, 18-point k-mesh for the optics, 297 bands, k·p interpolation between the k-points): 67 s on 16 vCPUs (Intel Xeon).", "r²SCAN+rVV10 single point with independent-particle optics (68 atoms, 36 k-points, 1 k-point for the optics, 87 empty bands): 75 s on 16 vCPUs (Intel Xeon).", "Together these used 1.7 vCPU-hours."]}}